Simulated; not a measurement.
{"formula": "SrRh2SnBi", "space_group": "P4/nmm", "property": "electric field gradients and quadrupole couplings", "method": {"name": "r²SCAN", "program": "dft", "known_error": "In our tests on 74 crystals, 83 quadrupole couplings of various elements lay typically 10% from the measured ones, and within 25% four times in five, though small ones can be far off."}, "notes": ["The gradients are for atoms at rest. Vzz is the tensor's principal value of largest size. A coupling is the size of eQVzz/h, for the isotope's tabulated quadrupole moment Q (Stone, IAEA, INDC(NDS)-0833, 2021, and for Bi arXiv:2503.19488). A site's number counts its element's sites in the structure's order. The gradients are calculated with harder PAW data than usual, which can change the gradients at elements other than Bi by about a tenth.", "Spin–orbit coupling is left out, which can move the gradients at and beside Sn and Bi. In our tests it moved some heavy elements' by next to nothing, and Bi's in Bi₂Se₃ by over half."], "caution": "Some of these results are doubtful; see the notes after them.", "structure": {"origin_choice": 2, "cell": {"a": 4.523, "c": 11.211}, "sites": [["Sr", "2c", 0.25, 0.25, 0.2539], ["Rh", "2a", 0.75, 0.25, 0], ["Rh", "2c", 0.25, 0.25, 0.6251], ["Sn", "2b", 0.75, 0.25, 0.5], ["Bi", "2c", 0.25, 0.25, 0.8668]], "relaxed_in": "r²SCAN", "starting_structure": "a calculated one from the Open Quantum Materials Database"}, "values": {"sites": {"Sr": {"Vzz_1e21_V_per_m2": 0.85, "asymmetry": 0.0, "isotope": "87Sr", "quadrupole_coupling_size_MHz": 6.3, "highest_NQR_line_MHz": 1.05}, "Rh1": {"Vzz_1e21_V_per_m2": -0.84, "asymmetry": 0.0}, "Rh2": {"Vzz_1e21_V_per_m2": -1.53, "asymmetry": 0.0}, "Sn": {"Vzz_1e21_V_per_m2": -11.4, "asymmetry": 0.0}, "Bi": {"Vzz_1e21_V_per_m2": -10.7, "asymmetry": 0.0, "Vzz_axis": "along c (towards a neighbouring Rh)", "isotope": "209Bi", "quadrupole_coupling_size_MHz": 109, "highest_NQR_line_MHz": 18.1}}}, "ground_state": {"method": "r²SCAN", "program": "dft", "energy_above_hull_meV_per_atom": 56, "magnetic_order": "none"}, "notes_on_the_results": {"notes": ["By Löwdin's projections, Bi's p orbital along the axis of Vzz holds 1.11 electrons, and the two across it 1.12 each on average. These counts move charge from anions to cations, so they compare only between sites with like neighbours, and to about 0.03 electron. In our tests an imbalance of under 0.2 electron followed the gradient poorly.", "At Sr, Rh1, Rh2 and Sn, a coarser mesh of k-points may change the gradient by up to a quarter, or by 0.04 × 10²¹ V/m² where it is small."]}, "run_times": {"this_property": ["r²SCAN single point with electric field gradients (10 atoms, 1,620 k-points, 800 eV cutoff): 49 s on 16 vCPUs (AMD EPYC).", "r²SCAN single point with electric field gradients (10 atoms, 784 k-points, 800 eV cutoff): 1.9 min on 4 vCPUs (AMD EPYC).", "r²SCAN single point (10 atoms, 512 k-points): 38 s on 4 vCPUs (AMD EPYC).", "Together these used 23 vCPU-minutes."]}}